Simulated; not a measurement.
{"formula": "La2YPt2AgIn3", "space_group": "Amm2", "property": "relaxed structure and formation energy", "method": {"name": "r²SCAN", "program": "dft", "known_error": "On alloys and other crystals with few anions or none in our tests, it missed measured formation enthalpies by 0.05 eV per atom and volumes by 1.5% on average. Its competing phases and elements may have used any of our builds. Put on one zero, their energies agreed within 0.13 meV per atom in nine of ten, but about one magnetic run in fifty ended in another state."}, "notes": ["A learned potential took the relaxation's first steps, and DFT finished it. No distortion of lower symmetry was looked for, except any that an order of spins or orbitals brings, so the crystal may be unstable against one.", "The values with spin–orbit coupling rest on a further run, with no atom moved. All the others leave it out.", "The hull is built from a list of measured and predicted phases of these elements, in the same method. Most of those were relaxed by a learned potential and then loosely by DFT, which in a few left the potential's cell as it was.", "In our tests the cohesive energies of 22 transition metals missed by 0.4 eV per atom on average, and a compound carries its elements' errors in proportion.", "The states at the Fermi level are averaged over about 0.1 eV.", "A label such as In1 counts that element's sites, in the structure's order.", "Our list of phases has no other structure of this formula, so none was compared."], "values": {"formation_energy_eV_per_atom": -0.917, "energy_above_hull_meV_per_atom": 16, "cohesive_energy_eV_per_atom": 4.63, "band_gap_eV": 0.0, "states_at_fermi_level_per_eV_per_atom": 0.47, "unenhanced_sommerfeld_coefficient_mJ_per_K2_per_mol_of_atoms": 1.11, "density_g_per_cm3": 9.39, "volume_Å3_per_atom": 23.75, "magnetic_order": "none", "formation_energy_with_spin_orbit_eV_per_atom": -0.907, "band_gap_with_spin_orbit_eV": 0.0, "states_at_fermi_level_with_spin_orbit_per_eV_per_atom": 0.46, "dimensions_of_bonding": 3, "is_polar": true, "nearest_neighbours_Å": {"Ag–In": 2.82, "Pt–In": 2.9, "Y–Pt": 3.06, "La–Pt": 3.1}, "neighbours": {"La": "4 Pt (2 at 3.10 and 2 at 3.12 Å), 6 In (2 at 3.26, 2 at 3.50 and 2 at 3.54 Å), 1 Ag at 3.29 Å and 4 La (2 at 4.04 and 2 at 4.06 Å)", "Y": "4 Pt at 3.06 Å, 6 In (2 at 3.22 and 4 at 3.45 Å) and 1 Ag at 3.23 Å", "Pt": "3 In (1 at 2.90, 1 at 2.91 and 1 at 3.06 Å), 2 Y at 3.06 Å and 4 La (2 at 3.10 and 2 at 3.12 Å)", "Ag": "6 In (4 at 2.82 and 2 at 2.89 Å), 1 Y at 3.23 Å and 2 La at 3.29 Å", "In1": "2 Ag at 2.89 Å, 2 Pt at 2.90 Å, 2 Y at 3.22 Å, 4 La at 3.50 Å and 2 In at 3.51 Å", "In2": "2 Ag at 2.82 Å, 2 Pt at 2.91 and 3.06 Å, 4 La (2 at 3.26 and 2 at 3.54 Å), 2 In at 3.40 and 3.51 Å and 2 Y at 3.45 Å"}, "lowest_mixture_of_other_formulas": [{"formula": "La3Pt2AgIn3", "space_group": "P-62m", "share_of_atoms": 0.667, "formation_energy_eV_per_atom": -0.93, "structure_is_from": "OQMD"}, {"formula": "Y3Pt2AgIn3", "space_group": "P-62m", "share_of_atoms": 0.333, "formation_energy_eV_per_atom": -0.939, "structure_is_from": "our own calculations"}], "energy_above_that_mixture_meV_per_atom": 16}, "structure": {"cell": {"a": 4.035, "b": 13.571, "c": 7.807}, "sites": [["La", "4d", 0, 0.209, 0], ["Y", "2a", 0, 0, 0.3734], ["Pt", "4e", 0.5, 0.163, 0.2911], ["Ag", "2a", 0, 0, 0.7869], ["In", "2b", 0.5, 0, 0.0515], ["In", "4e", 0.5, 0.1253, 0.6578]], "relaxed_in": "r²SCAN", "before_relaxation": {"source": "a calculated one from the Open Quantum Materials Database", "space_group": "Amm2", "cell": {"a": 4.013, "b": 13.657, "c": 7.875}, "sites": [["La", "4d", 0, 0.2076, 0], ["Y", "2a", 0, 0, 0.3793], ["Pt", "4e", 0.5, 0.164, 0.2931], ["Ag", "2a", 0, 0, 0.7907], ["In", "2b", 0.5, 0, 0.0576], ["In", "4e", 0.5, 0.127, 0.6589]]}}, "notes_on_the_results": {"notes": ["The formation energy is relative to double hcp La, hcp Y (ferromagnetic in r²SCAN, unlike the real metal; the moments lower that metal by about 40 meV per Y atom), fcc Pt, fcc Ag and tetragonal In.", "No lower state came from starting with parallel spins."]}, "run_times": {"relaxation_and_ground_state": ["The learned potential PET-MAD, first guess at the structure, which DFT may not use (9 atoms): 15 s on 4 vCPUs (AMD EPYC).", "r²SCAN single point, 5 runs (9 atoms): from 17 s (168 k-points, light settings) to 42 s (420 k-points) on 4 vCPUs (AMD EPYC), summing to 2.3 min.", "r²SCAN relaxation (9 atoms, 180 k-points, 6 steps): 19 s on 16 vCPUs (AMD EPYC).", "r²SCAN single point with band energies (9 atoms, 210 k-points, bands at 197 k-points): 19 s on 16 vCPUs (AMD EPYC).", "r²SCAN single point with density of states (9 atoms, 105 k-points, 840-point k-mesh for the density of states): 16 s on 16 vCPUs (AMD EPYC).", "r²SCAN+SOC single point with density of states (9 atoms, 105 k-points, 840-point k-mesh for the density of states): 43 s on 16 vCPUs (AMD EPYC).", "Together these used 36 vCPU-minutes."]}}